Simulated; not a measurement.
{"material": "Sr2Rh5B4", "space_group": "Fmmm (69)", "method": "Plane-wave PAW DFT in our DFT code, on a perfect, fully ordered crystal, which may really be disordered, or stable only at another pressure or temperature. The main method, r²SCAN, relaxed it at 0 K within its space group, and searched its primitive cell for a lower electronic or magnetic state. Its Fermi surface is in r²SCAN, PBEsol, LAK (the meta-GGA of Lebeda, Aschebrock and Kümmel), HSE06 and r²SCAN with spin–orbit coupling, all from that structure and any moments, with no further search. Spin–orbit coupling is left out unless it's named. The interpolated bands were cut into sheets at a row of energies, for a thermal mean at 295 K, and Chambers's formula was summed over the electrons' semiclassical orbits on them, without magnetic breakdown. Except in any section on phonons, the scattering isn't calculated. Every state is assumed to have either the same mean free path λ or the same relaxation time, whose size then cancels from the weak-field Hall coefficient. In LAK the sheets are the program's coarser ones, since the run with the usual ones failed. The Hall tensors for assumed scattering in LAK, at 295 K, and any bands' parts of them, come instead from further runs, in which our own code summed the weak-field limit of Chambers's formula over the sheets' triangles, with no orbits. Those sheets were cut at the usual accuracy, though in LAK without the program's optional refinement.", "definitions": "The Hall tensor R is that of E = (R B) × J, and is negative for electrons. Its mean is a third of its trace. The Hall density is 1/|eR|, from that mean, and counts the carriers only for a single round pocket. ρλ is the resistivity times an equal path, and its mean is that of the mean conductivity. The Hall mobility is the size of the mean R over the mean resistivity, so in an anisotropic metal it mixes directions. It's left out where the anisotropy is extreme, or puts it above the mobility for every choice of axes. The ballistic conductance is per area of the named plane. x lies along a, y in the plane of a and b, and z at right angles to both.", "tests": "Our tests, as shares of a Hall tensor's largest component (or of 0.5e-10 m³/C, if that is more), for assumed scattering: in the main method, finer meshes and sheets moved about 4,000 metals' tensors at 0 K by a median 0.3%, about one in 100 by over 10%, and the worst by 56%. Our own sum over the triangles stands in for the orbits where the usual sheets failed, where ρλ differs over tenfold between directions, or where the tensors at 0 and 295 K lie very far apart. In PBEsol, VASP with BoltzTraP2 repeated 131 cells of up to 8 atoms within a median 2.5% for equal paths and 5% for equal times, though a tenth were over about 20% off, and the worst 73%. The finer settings moved the mean transverse magnetoresistance at 100 T nm by a median 0.3% of itself and up to 20%, where it's over 0.001%. HSE06's k-mesh is twice as coarse as the others', and neither it nor the phonons' meshes were tested.", "lab_check": "Our Hall coefficients missed their lab check, which was fixed beforehand for equal paths. In 15 nonmagnetic compounds at room temperature, two of them silicides and none an aluminide, the main method's differed from the measured ones by a median 59%, with one sign wrong, and 5 of 14 elements' signs were wrong too. For equal times the compounds' differed by 57%, with no sign wrong. With the phonons' own scattering they differed by 39%, with no sign wrong, in the 14 that gave a value. Most of the measurements are of films or were read off figures, and three doubtful ones were left out. Other studies of three of our worst misses, which we looked for only afterwards, differ from those used by up to tenfold and lie nearer to ours, so these figures may overstate our errors up to twofold.", "series": ["Crystals in Fmmm with 4 B, 1+2+2 Rh and 2 X in the primitive cell: Hall coefficients"], "with_the_phonons'_scattering": "Its phonons weren't calculated, so its stability is unchecked too.", "Hall_coefficient_at_295_K_for_assumed_scattering_1e-10_m3_C": {"r²SCAN": {"equal_mean_free_paths": {"field along a": 2.05, "field along b": 6.25, "field along c": 5.61, "mean": 4.64}, "equal_relaxation_times": {"field along a": 3.71, "field along b": 7.19, "field along c": 7.3, "mean": 6.07}}, "PBEsol": {"equal_mean_free_paths": {"field along a": 1.51, "field along b": 6.04, "field along c": 5.76, "mean": 4.43}, "equal_relaxation_times": {"field along a": 3.65, "field along b": 7.22, "field along c": 7.53, "mean": 6.13}}, "LAK": {"equal_mean_free_paths": {"field along a": 2.21, "field along b": 6.33, "field along c": 5.71, "mean": 4.75}, "equal_relaxation_times": {"field along a": 3.44, "field along b": 6.99, "field along c": 7.34, "mean": 5.92}}, "HSE06": {"equal_mean_free_paths": {"field along a": 1.7, "field along b": 7.8, "field along c": 4.69, "mean": 4.73}, "equal_relaxation_times": {"field along a": 3.32, "field along b": 9.67, "field along c": 7.04, "mean": 6.67}}, "r²SCAN with spin–orbit coupling": {"equal_mean_free_paths": {"field along a": 2.03, "field along b": 6.3, "field along c": 5.15, "mean": 4.49}, "equal_relaxation_times": {"field along a": 3.83, "field along b": 7.56, "field along c": 6.97, "mean": 6.12}}}, "its_mean_for_equal_paths": {"sign": "All 5 methods with a value have it positive, though they share that assumption.", "range_across_methods_1e-10_m3_C": 0.32, "as_percent_of_their_mean_size": 6.9}, "from_that_mean": {"r²SCAN": {"sign": "as of holes", "Hall_density_1e22_per_cm3": 1.35, "Hall_density_per_atom": 0.192, "Hall_mobility_for_each_nm_of_path_cm2_V_s": 2.41}, "PBEsol": {"sign": "as of holes", "Hall_density_1e22_per_cm3": 1.41, "Hall_density_per_atom": 0.201, "Hall_mobility_for_each_nm_of_path_cm2_V_s": 2.31}, "LAK": {"sign": "as of holes", "Hall_density_1e22_per_cm3": 1.31, "Hall_density_per_atom": 0.187, "Hall_mobility_for_each_nm_of_path_cm2_V_s": 2.42}, "HSE06": {"sign": "as of holes", "Hall_density_1e22_per_cm3": 1.32, "Hall_density_per_atom": 0.188, "Hall_mobility_for_each_nm_of_path_cm2_V_s": 2.26}, "r²SCAN with spin–orbit coupling": {"sign": "as of holes", "Hall_density_1e22_per_cm3": 1.39, "Hall_density_per_atom": 0.198, "Hall_mobility_for_each_nm_of_path_cm2_V_s": 2.3}}, "by_band_in_r²SCAN_for_equal_paths": {"about": "The bands near the Fermi level, upwards in energy, but for those with next to no part. Two that a screw axis sticks together on a face of the zone count as one.", "bands": [{"percent_of_the_conductivity": 15.3, "part_of_the_mean_Hall_coefficient_1e-10_m3_C": 2.78}, {"percent_of_the_conductivity": 84.7, "part_of_the_mean_Hall_coefficient_1e-10_m3_C": 1.86}]}, "magnetoresistance": {"about": "The rise of the resistivity in a field, in % and to no finer than 0.001, for equal paths. It depends only on the field times the path. A mean is over fields and currents along x, y and z. These values have no lab check.", "transverse_mean": {"r²SCAN": {"100 T nm": 1.6, "1000 T nm": 43.0}, "PBEsol": {"100 T nm": 1.6, "1000 T nm": 42.0}, "LAK": {"100 T nm": 1.5, "1000 T nm": 42.0}, "HSE06": {"100 T nm": 1.2, "1000 T nm": 37.0}, "r²SCAN with spin–orbit coupling": {"100 T nm": 1.5, "1000 T nm": 43.0}}, "longitudinal_mean": {"r²SCAN": {"100 T nm": 0.68, "1000 T nm": 18.0}, "PBEsol": {"100 T nm": 0.69, "1000 T nm": 17.0}, "LAK": {"100 T nm": 0.67, "1000 T nm": 18.0}, "HSE06": {"100 T nm": 0.63, "1000 T nm": 19.0}, "r²SCAN with spin–orbit coupling": {"100 T nm": 0.62, "1000 T nm": 17.0}}, "in_r²SCAN_at_100_T_nm": {"field along x": {"current along x": 0.52, "current along y": 1.7, "current along z": 1.9}, "field along y": {"current along x": 0.84, "current along y": 0.86, "current along z": 2.5}, "field along z": {"current along x": 0.93, "current along y": 1.7, "current along z": 0.66}}}, "Fermi_surface": {"r²SCAN": {"rho_lambda_1e-16_ohm_m2": {"along a": 17.9, "along b": 20.4, "along c": 19.7, "mean": 19.3}, "mean_speed_1e5_m_s": 4.31, "ballistic_conductance_1e15_S_m2": {"(001)": 0.372, "(100)": 0.404, "(010)": 0.355, "(110)": 0.403, "(101)": 0.397, "(011)": 0.387, "(111)": 0.4}}, "PBEsol": {"rho_lambda_1e-16_ohm_m2": {"along a": 17.6, "along b": 20.3, "along c": 19.9, "mean": 19.2}, "mean_speed_1e5_m_s": 4.09, "ballistic_conductance_1e15_S_m2": {"(001)": 0.371, "(100)": 0.409, "(010)": 0.358, "(110)": 0.406, "(101)": 0.4, "(011)": 0.387, "(111)": 0.402}}, "LAK": {"rho_lambda_1e-16_ohm_m2": {"along a": 18.1, "along b": 20.8, "along c": 20.1, "mean": 19.6}, "mean_speed_1e5_m_s": 4.33, "ballistic_conductance_1e15_S_m2": {"(001)": 0.365, "(100)": 0.398, "(010)": 0.348, "(110)": 0.397, "(101)": 0.391, "(011)": 0.378, "(111)": 0.394}}, "HSE06": {"rho_lambda_1e-16_ohm_m2": {"along a": 20.1, "along b": 22.6, "along c": 20.2, "mean": 20.9}, "mean_speed_1e5_m_s": 5.11, "ballistic_conductance_1e15_S_m2": {"(001)": 0.35, "(100)": 0.36, "(010)": 0.322, "(110)": 0.359, "(101)": 0.364, "(011)": 0.357, "(111)": 0.365}}, "r²SCAN with spin–orbit coupling": {"rho_lambda_1e-16_ohm_m2": {"along a": 18.0, "along b": 20.8, "along c": 20.0, "mean": 19.5}, "mean_speed_1e5_m_s": 4.22, "ballistic_conductance_1e15_S_m2": {"(001)": 0.367, "(100)": 0.401, "(010)": 0.35, "(110)": 0.398, "(101)": 0.393, "(011)": 0.381, "(111)": 0.395}}}, "at_0_K": {"Hall_coefficient_1e-10_m3_C": {"r²SCAN": {"equal_mean_free_paths": {"field along a": 1.65, "field along b": 5.81, "field along c": 5.2, "mean": 4.22}, "equal_relaxation_times": {"field along a": 3.64, "field along b": 7.03, "field along c": 6.86, "mean": 5.84}}}, "largest_change_of_a_component_with_finer_meshes_and_sheets_in_r²SCAN": {"equal_mean_free_paths": {"1e-10_m3_C": 0.007, "percent_of_the_largest_component": 0.1}, "equal_relaxation_times": {"1e-10_m3_C": 0.015, "percent_of_the_largest_component": 0.2}}}, "copper_calculated_likewise": {"Hall_coefficient_at_295_K_1e-10_m3_C": {"with_the_phonons'_scattering": {"r²SCAN": -0.399, "PBEsol": -0.389, "RPBE": -0.477}, "equal_mean_free_paths": {"r²SCAN": -0.357, "PBEsol": -0.358, "LAK": -0.35, "HSE06": -0.375}, "equal_relaxation_times": {"r²SCAN": -0.452, "PBEsol": -0.453, "LAK": -0.444, "HSE06": -0.472}}, "transverse_magnetoresistance_at_100_T_nm_percent": {"r²SCAN": 0.027, "PBEsol": 0.027, "LAK": 0.027, "HSE06": 0.028}}, "structure_in_r²SCAN": {"conventional_cell": {"lengths_A": [5.5414, 10.062, 11.2541], "angles_deg": [90.0, 90.0, 90.0]}, "primitive_vectors_A": [[0.0, 5.031, 5.627], [2.7707, 0.0, 5.627], [2.7707, 5.031, 0.0]], "fractional_sites": [["Sr", 0.3562, 0.3562, 0.6438], ["Sr", 0.6438, 0.6438, 0.3562], ["Rh", 0.0, 0.0, 0.0], ["Rh", 0.0, 0.0, 0.5], ["Rh", 0.5, 0.5, 0.0], ["Rh", 0.25, 0.25, 0.25], ["Rh", 0.75, 0.75, 0.75], ["B", 0.2931, 0.9632, 0.0368], ["B", 0.9632, 0.2931, 0.7069], ["B", 0.0368, 0.7069, 0.2931], ["B", 0.7069, 0.0368, 0.9632]]}, "run_times": ["r²SCAN relaxation of the crystal, with a search for lower electronic states, in our DFT code (11 atoms): 155 s on 32 vCPUs (AMD EPYC).", "r²SCAN Fermi sheets at 295 K, with their orbits in a magnetic field, in our DFT code (11 atoms): 679 s on 16 vCPUs (Intel Xeon).", "r²SCAN Fermi sheets at 0 K, with their orbits in a magnetic field, in our DFT code, 2 runs (11 atoms): 50 to 246 s each on 16 vCPUs (AMD EPYC, Intel Xeon).", "PBEsol Fermi sheets at 295 K, with their orbits in a magnetic field, in our DFT code (11 atoms): 219 s on 16 vCPUs (AMD EPYC).", "Fermi sheets and their orbits in our DFT code, with no result as it ran out of memory: 431 s on 16 vCPUs (Intel Xeon).", "LAK Fermi sheets at 295 K, with their orbits in a magnetic field, in our DFT code (11 atoms): 59 s on 16 vCPUs (Intel Xeon).", "HSE06 Fermi sheets at 295 K, with their orbits in a magnetic field, in our DFT code (11 atoms): 283 s on 16 vCPUs (AMD EPYC).", "r²SCAN with spin–orbit coupling Fermi sheets at 295 K, with their orbits in a magnetic field, in our DFT code (11 atoms): 254 s on 16 vCPUs (Intel Xeon).", "LAK Fermi sheets at 295 K, for the sum over their triangles, in our DFT code (11 atoms): 43 s on 16 vCPUs (AMD EPYC)."]}